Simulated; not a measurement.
{"material": "amorphous Ta₈₀Si₁₅Nb₅ oxide", "family": "optical oxide films and glasses", "design": {"base": "Ta", "second": "Si", "second_percent": 15, "third": "Nb", "third_percent": 5, "fourth": null, "fourth_percent": 0}, "nominal_atomic_percent": {"Nb": 1.46, "O": 70.8, "Si": 4.38, "Ta": 23.36}, "method": "One cell of this glass, which learned potentials quenched from the melt and DFT then relaxed. One cell's values scatter about the glass's. Springs kept the hot anions from pairing. So fast a quench leaves more disorder than a real glass has, and the composition may really crystallise or unmix. VASP then calculated the cells in r²SCAN+rVV10 at one k-point, without spin. A cell counts as relaxed if no force is over 0.15 eV/Å. A learned potential proposes how the ions follow a strain or a field, and directions in which it slides are pinned. That can leave one cell's modulus a fifth too high. The moduli are Voigt's averages, an upper bound. Neighbours are counted within 1.32 times the cation's usual distance to its three nearest anions, and their means are over the cations. The mean bond length averages each kind of bond's median. The formation energy is from the elements' crystals and molecules, whose runs had their own cutoff and k-meshes, with no correction. The electrons' responses are plain r²SCAN's. The spectrum is of independent electrons on a finer mesh, with the empty bands raised by HSE06's shift. Tauc's line is fitted where α is 30,000 to 200,000 per cm, and no gap is given where it ends well below the cells' lowest transitions. The index is at 633 nm, from ε∞ in a finite field, with that spectrum's dispersion.", "check_against_measurements": {"summary": "Against measurements on dense films and bulk glasses of oxides and oxynitrides, this method's mean error, and its root-mean-square error in a change, were: density 1% low and 5% (45 cases); Young's modulus 18% low and 21% (29 cases); index 1% high and 3% (34 cases); dielectric constant κ 3% low and 37% (76 cases); Tauc gap 13% low and 23% (31 cases, and 1 with no value). Over amorphous materials of all sorts, they were 1% high and 2% for 50 bond lengths, and 1% high and 13% for 53 coordination numbers. No formation energy or thermal conductivity was compared.", "properties": {"density": {"bar": "met", "least_change_taken_as_resolved": "12%"}, "Young's modulus": {"bar": "missed, with an error in a change of 21% (23% among films), against a bar of 11% and 64% for predicting no change", "least_change_taken_as_resolved": "26%"}, "refractive index": {"bar": "missed, with an error in a change of 4.1% among films, against a bar of 3.5% and 19% for predicting no change", "least_change_taken_as_resolved": "7%"}, "dielectric constant κ": {"bar": "missed, with an error in a change of 37% (45% among films), against a bar of 15% and 90% for predicting no change", "least_change_taken_as_resolved": "57%"}, "Tauc gap": {"bar": "missed, with an error in a change of 23%, against a bar of 9% and 39% for predicting no change", "least_change_taken_as_resolved": "26%"}, "mean bond length": {"bar": "missed, with an error in a change of 2.7% among films, against a bar of 2% and 22% for predicting no change", "least_change_taken_as_resolved": "4%"}, "mean coordination number": {"bar": "missed, with an error in a change of 13% (15% among films), against a bar of 10% and 69% for predicting no change", "least_change_taken_as_resolved": "17%"}}}, "atoms_in_the_cell": {"Nb": 2, "O": 73, "Si": 4, "Ta": 24}, "density_g_per_cm3": 6.299, "youngs_modulus_gpa": 76.789, "mean_coordination": 5.233, "mean_bond_length_angstrom": 1.908, "formation_energy_ev_per_atom": -2.993, "static_dielectric_constant": 15.011, "refractive_index": 1.98, "tauc_gap_ev": 4.699, "bulk_modulus_gpa": 50.174, "shear_modulus_gpa": 30.841, "electronic_dielectric_constant": 3.77, "hse06_gap_between_levels_at_gamma_ev": 4.828, "failures": [], "structure_from_the_learned_potential": {"cubic_cell_side_angstrom": 11.609, "positions_angstrom": {"Nb": [[10.896, 4.789, 6.676], [5.934, 0.796, 7.052]], "O": [[3.506, 8.918, 8.911], [4.095, 10.248, 4.571], [9.324, 9.658, 0.907], [5.4, 10.55, 8.013], [7.893, 5.818, 11.087], [9.898, 7.129, 9.761], [1.799, 2.253, 3.849], [1.194, 3.582, 10.999], [6.893, 3.766, 5.268], [0.818, 6.243, 1.216], [8.55, 9.434, 9.59], [5.506, 5.253, 10.192], [7.476, 1.692, 6.791], [9.865, 6.959, 0.791], [9.815, 3.024, 6.413], [4.828, 9.656, 2.123], [9.692, 11.006, 3.053], [10.745, 6.146, 3.592], [5.369, 0.882, 3.441], [4.035, 0.998, 8.059], [7.817, 1.731, 3.741], [6.477, 1.413, 9.157], [3.113, 4.963, 0.768], [2.091, 5.29, 3.252], [4.303, 2.981, 10.605], [10.497, 9.943, 7.709], [9.774, 1.906, 1.282], [6.001, 5.81, 1.186], [10.688, 1.894, 4.092], [10.89, 8.7, 2.958], [6.965, 10.98, 1.909], [11.383, 6.565, 6.111], [3.217, 4.282, 6.074], [0.113, 10.631, 1.375], [7.041, 9.337, 4.005], [2.786, 10.906, 0.597], [11.297, 0.767, 6.823], [9.136, 11.226, 5.939], [2.116, 1.81, 6.48], [4.972, 1.88, 5.848], [2.597, 3.612, 8.723], [8.824, 4.732, 1.947], [4.281, 3.519, 3.764], [7.785, 3.55, 8.68], [0.622, 3.766, 5.492], [6.416, 3.364, 2.288], [9.44, 8.49, 5.276], [1.781, 8.777, 11.476], [2.222, 9.652, 2.883], [6.448, 11.132, 5.612], [7.249, 3.073, 11.174], [11.455, 4.667, 8.283], [11.42, 3.79, 1.757], [11.182, 10.125, 10.473], [8.264, 0.273, 11.141], [10.357, 4.829, 11.308], [4.248, 7.901, 11.41], [3.049, 7.33, 2.025], [1.041, 8.642, 5.09], [5.236, 3.499, 7.917], [0.506, 1.22, 11.493], [8.954, 5.335, 6.765], [7.415, 9.036, 7.139], [2.619, 6.049, 9.914], [6.978, 8.337, 0.414], [0.69, 8.134, 9.043], [2.53, 10.43, 6.718], [6.239, 10.313, 10.535], [6.21, 7.678, 9.412], [9.9, 2.493, 10.268], [2.017, 11.126, 9.572], [1.054, 11.567, 4.628], [9.184, 0.507, 8.478]], "Si": [[9.47, 6.197, 11.003], [10.44, 9.929, 2.045], [10.06, 11.472, 7.261], [2.302, 5.943, 1.771]], "Ta": [[1.095, 11.077, 11.398], [2.526, 3.859, 4.351], [9.403, 1.253, 2.972], [7.578, 10.213, 0.385], [3.475, 2.863, 7.308], [11.024, 7.724, 4.652], [5.898, 6.998, 11.274], [5.922, 3.506, 9.67], [6.725, 9.366, 8.978], [2.841, 4.243, 10.59], [10.473, 8.932, 9.314], [0.541, 1.741, 5.384], [5.975, 2.637, 3.999], [2.314, 7.89, 9.917], [10.717, 5.566, 1.797], [7.283, 4.424, 1.008], [8.111, 3.648, 6.773], [3.217, 9.122, 1.37], [5.661, 10.649, 3.561], [2.16, 10.12, 4.729], [11.103, 2.899, 0.066], [3.344, 10.787, 8.299], [8.007, 9.753, 5.568], [8.317, 1.543, 9.818]]}}, "structure_relaxed_by_dft": {"cubic_cell_side_angstrom": 11.526, "positions_angstrom": {"Nb": [[10.774, 4.746, 6.669], [5.901, 0.802, 7.017]], "O": [[3.534, 8.84, 8.786], [4.106, 10.082, 4.536], [9.269, 9.574, 0.899], [5.384, 10.488, 7.939], [7.782, 5.75, 10.976], [9.808, 7.058, 9.658], [1.74, 2.268, 3.721], [1.2, 3.596, 10.916], [6.796, 3.804, 5.197], [0.787, 6.251, 1.231], [8.483, 9.375, 9.539], [5.313, 5.13, 10.212], [7.427, 1.707, 6.731], [9.729, 6.912, 0.783], [9.644, 3.053, 6.349], [4.86, 9.585, 2.065], [9.634, 10.873, 3.091], [10.628, 6.019, 3.646], [5.245, 0.866, 3.409], [4.009, 1.019, 7.975], [7.697, 1.704, 3.725], [6.407, 1.361, 9.086], [3.076, 4.897, 0.835], [2.024, 5.335, 3.295], [4.262, 2.817, 10.555], [10.462, 9.881, 7.62], [9.698, 1.888, 1.283], [5.952, 5.801, 1.232], [10.554, 1.885, 4.073], [10.85, 8.562, 2.922], [6.988, 10.974, 1.912], [11.314, 6.527, 6.163], [3.199, 4.37, 6.049], [0.127, 10.557, 1.391], [7.04, 9.247, 3.944], [2.821, 10.875, 0.586], [11.266, 0.817, 6.776], [9.103, 11.185, 5.855], [2.17, 1.876, 6.314], [4.933, 1.893, 5.794], [2.634, 3.6, 8.678], [8.725, 4.684, 1.981], [4.195, 3.524, 3.745], [7.749, 3.481, 8.687], [0.583, 3.739, 5.449], [6.296, 3.307, 2.24], [9.426, 8.434, 5.263], [1.757, 8.762, 11.386], [2.23, 9.591, 2.828], [6.43, 11.079, 5.536], [7.192, 3.019, 11.103], [11.321, 4.539, 8.272], [11.344, 3.778, 1.772], [11.099, 10.064, 10.393], [8.218, 0.284, 11.039], [10.247, 4.782, 11.246], [4.191, 7.86, 11.265], [3.074, 7.289, 2.002], [1.13, 8.488, 5.036], [5.297, 3.505, 7.82], [0.534, 1.226, 11.427], [8.839, 5.363, 6.813], [7.367, 8.968, 7.081], [2.604, 6.003, 9.862], [6.923, 8.282, 0.422], [0.711, 8.073, 8.97], [2.502, 10.39, 6.652], [6.155, 10.232, 10.463], [6.2, 7.544, 9.335], [9.882, 2.464, 10.165], [2.004, 11.036, 9.503], [1.032, 11.442, 4.549], [9.133, 0.496, 8.385]], "Si": [[9.369, 6.143, 10.905], [10.379, 9.823, 2.053], [10.033, 11.41, 7.174], [2.269, 5.929, 1.795]], "Ta": [[1.107, 10.991, 11.333], [2.44, 3.868, 4.349], [9.281, 1.201, 2.953], [7.54, 10.17, 0.366], [3.489, 2.911, 7.214], [10.983, 7.623, 4.644], [5.862, 6.937, 11.205], [5.851, 3.399, 9.638], [6.674, 9.266, 8.916], [2.891, 4.207, 10.558], [10.43, 8.858, 9.222], [0.562, 1.698, 5.246], [5.871, 2.616, 3.979], [2.352, 7.845, 9.848], [10.608, 5.544, 1.809], [7.199, 4.382, 1.019], [7.959, 3.699, 6.747], [3.232, 9.078, 1.32], [5.655, 10.568, 3.525], [2.179, 10.006, 4.681], [11.05, 2.886, 0.077], [3.332, 10.725, 8.232], [7.982, 9.689, 5.509], [8.294, 1.56, 9.704]]}}, "run_times": ["melt and quench on the learned potential PET-MAD-S 1.6 (with VASP's single points, to correct its pressure), 6 runs (96 to 103 atoms): 5,715 to 7,752 s each on 4 vCPUs (AMD EPYC).", "r²SCAN+rVV10 relaxation in VASP, 6 runs (96 to 103 atoms): 408 to 1,117 s each on 16 vCPUs (AMD EPYC, Intel Xeon).", "r²SCAN response to a field in VASP, 4 runs (99 to 103 atoms): 1,815 to 4,096 s each on 16 vCPUs (AMD EPYC, Intel Xeon).", "r²SCAN+rVV10 force constants in VASP, 4 runs (99 to 103 atoms): 750 to 915 s each on 16 vCPUs (AMD EPYC).", "r²SCAN+rVV10 elastic constants in VASP, 6 runs (96 to 103 atoms): 794 to 1,453 s each on 16 vCPUs (AMD EPYC, Intel Xeon).", "HSE06 levels in VASP, 4 runs (99 to 103 atoms): 266 to 405 s each on 16 vCPUs (AMD EPYC).", "r²SCAN optical spectrum in VASP, 4 runs (99 to 103 atoms): 951 to 1,160 s each on 16 vCPUs (AMD EPYC).", "r²SCAN response to a field in VASP (again, by damped steps, as the Born charges had missed their sum rule), 2 runs (99 to 103 atoms): 1,837 to 3,315 s each on 16 vCPUs (Intel Xeon)."]}